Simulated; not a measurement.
{"formula": "ZrS2", "space_group": "P-3m1", "property": "relaxed structure and ground state", "method": {"name": "r²SCAN-L", "program": "VASP 6.6.1", "in_general": "The crystal is relaxed with density functional theory in VASP, a plane-wave PAW code, using r²SCAN-L, a meta-GGA functional that takes the density's Laplacian in place of the orbitals' kinetic energy, with spin. DFT starts from a learned potential's guess (PET-MAD or PET-OMat) where that lies near the starting structure, and from the starting structure too where the guess goes far. A few collinear magnetic orders are tried wherever a moment survives, and the relaxation keeps the starting symmetry unless such an order lowers it. All this is at 0 K, for perfectly ordered crystals, without zero-point energy, spin–orbit coupling, a Hubbard U or long-range dispersion forces. VASP gives the energies, forces and stresses, and our own optimiser moves the atoms and the cell, with the stress corrected for the finite cutoff. With moments it converges badly in VASP at these settings. In our tests on 16 small magnets a tenth of its runs failed, and only four crystals had a result after four or more hours on 16 CPUs. Four elements that it doesn't take here converged in it to energies that seem too low by over 0.1 eV per atom, and a compound could do the same.", "caveats": ["In our tests this functional took one or more elements, which it isn't run on, to energies that seem too low by over 0.1 eV per atom. A compound could do the same."]}, "structure": {"cell": {"a": 3.682, "c": 6.055}, "sites": [["Zr", "1a", 0, 0, 0], ["S", "2d", "1/3", "2/3", 0.2375]], "relaxed_in": "r²SCAN-L", "starting_structure": "a calculated one from the Materials Project", "before_relaxation": {"space_group": "P-3m1", "cell": {"a": 3.691, "c": 6.041}, "sites": [["Zr", "1a", 0, 0, 0], ["S", "2d", "1/3", "2/3", 0.2379]]}}, "values": {"volume_Å3_per_atom": 23.7, "density_g_per_cm3": 3.63, "formation_energy_eV_per_atom": -1.747, "band_gap_eV": 1.25, "least_direct_gap_eV": 1.84, "magnetic_order": "none"}, "notes_on_the_results": {"notes": ["Relaxed ZrS₂: space group P-3m1, 3 atoms in the primitive cell, 23.70 Å³ per atom, 3.63 g/cm³", "Neighbours: Zr has 6 S at 2.57 Å [ZrS₆ octahedron]. S has 3 Zr at 2.57 Å. The shortest Zr–Zr distance is 3.68 Å.", "The strongest bonds, judged by their lengths, form layers, and the shortest contact between those is S–S at 3.82 Å.", "Formation energy: −1.747 eV per atom, from hcp Zr (space group P6_3/mmc) and orthorhombic S₈ (space group Fddd).", "Magnetism: no moments survive from a start with parallel spins.", "Band gap (r²SCAN-L): 1.25 eV, indirect, from a point near k = (0.06, 0.07, 0.01) to L. The least direct gap is 1.84 eV, at Γ. Here k is in the reciprocal axes of the conventional cell."]}, "run_times": {"this_calculation": ["VASP, r²SCAN-L single point (3 atoms, 75 k-points, spin-polarised, light settings): 23 s on 4 vCPUs (Intel Xeon).", "The learned potential PET-OMat, finite-difference Hessian to precondition DFT's relaxation, 2 runs (3 atoms): 10 to 11 s each on 4 vCPUs (AMD EPYC).", "VASP, r²SCAN-L relaxation, 2 runs (3 atoms): 82 s (75 k-points, 4 steps) and 2.0 min (320 k-points, 3 steps) on 4 vCPUs.", "VASP, r²SCAN-L single point with band energies (3 atoms, 144 k-points, bands at 204 k-points): 2.1 min on 4 vCPUs (AMD EPYC).", "Together these used 25 vCPU-minutes."]}}